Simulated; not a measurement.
{"formula": "CuPdSbS3", "space_group": "P2_12_12_1", "property": "relaxed structure and formation energy", "method": {"name": "r²SCAN", "program": "dft", "known_error": "On compounds other than oxides and halides in our tests, it missed measured formation enthalpies by 0.06 eV per atom and volumes by 1.6% on average. Its competing phases and elements may have used any of our builds. Put on one zero, their energies agreed within 0.13 meV per atom in nine of ten, but about one magnetic run in fifty ended in another state."}, "notes": ["A learned potential took the relaxation's first steps, and DFT finished it. No distortion of lower symmetry was looked for, except any that an order of spins or orbitals brings, so the crystal may be unstable against one.", "The values with spin–orbit coupling rest on a further run, with no atom moved. All the others leave it out.", "The hull is built from a list of measured and predicted phases of these elements, in the same method. Most of those were relaxed by a learned potential and then loosely by DFT, which in a few left the potential's cell as it was.", "In our tests the cohesive energies of 22 transition metals missed by 0.4 eV per atom on average, and a compound carries its elements' errors in proportion.", "A label such as S1 counts that element's sites, in the structure's order.", "Our list of phases has no other structure of this formula, so none was compared.", "r²SCAN puts Cu's and Ag's filled d levels too high, so such a compound's gap is typically 0.6 to 1.1 eV too narrow, and can close."], "caution": "Some of these results are doubtful; see the notes after them.", "values": {"formation_energy_eV_per_atom": -0.408, "energy_above_hull_meV_per_atom": 0, "cohesive_energy_eV_per_atom": 3.64, "band_gap_eV": 0.7, "gap_is_direct": true, "least_direct_gap_eV": 0.7, "density_g_per_cm3": 5.35, "volume_Å3_per_atom": 20.07, "magnetic_order": "none", "formation_energy_with_spin_orbit_eV_per_atom": -0.405, "band_gap_with_spin_orbit_eV": 0.67, "least_direct_gap_with_spin_orbit_eV": 0.67, "dimensions_of_bonding": 3, "is_polar": false, "nearest_neighbours_Å": {"Cu–S": 2.27, "Pd–S": 2.33, "Sb–S": 2.52}, "neighbours": {"Cu": "4 S (3 at 2.27 and 1 at 2.28 Å) [CuS₄ tetrahedron, angles 104 to 117°]", "Pd": "4 S (1 at 2.33, 1 at 2.34 and 2 at 2.38 Å) [PdS₄ square]", "Sb": "4 S at 2.52 to 2.87 Å [SbS₄, all to one side, with angles of 79 to 164°]", "S1": "1 Cu at 2.27 Å, 1 Pd at 2.38 Å and 2 Sb at 2.52 and 2.87 Å", "S2": "2 Cu at 2.27 and 2.28 Å, 1 Pd at 2.38 Å and 1 Sb at 2.54 Å", "S3": "1 Cu at 2.27 Å, 2 Pd at 2.33 and 2.34 Å and 1 Sb at 2.58 Å"}, "shortest_distances_of_other_pairs_Å": {"Pd–Sb": 3.32, "Cu–Cu": 3.59, "Cu–Sb": 3.74, "Pd–Pd": 3.78, "Cu–Pd": 3.83}, "lowest_mixture_of_other_formulas": [{"formula": "Cu9Sb4S12", "space_group": "R3", "share_of_atoms": 0.463, "formation_energy_eV_per_atom": -0.347, "structure_is_by_analogy": true}, {"formula": "PdSb2S4", "space_group": "P2_1/c", "share_of_atoms": 0.259, "formation_energy_eV_per_atom": -0.359, "structure_is_by_analogy": true}, {"formula": "PdS", "space_group": "P4_2/m", "share_of_atoms": 0.222, "formation_energy_eV_per_atom": -0.467, "structure_is_from": "the Materials Project"}, {"formula": "PdSbS", "space_group": "P2_13", "share_of_atoms": 0.056, "formation_energy_eV_per_atom": -0.447, "structure_is_from": "the Materials Project"}], "energy_above_that_mixture_meV_per_atom": -26}, "structure": {"cell": {"a": 5.013, "b": 7.557, "c": 12.714}, "sites": [["Cu", "4a", 0.0266, 0.1184, 0.4361], ["Pd", "4a", 0.0059, 0.6303, 0.7508], ["Sb", "4a", 0.0417, 0.1241, 0.1278], ["S", "4a", 0.2203, 0.1284, 0.9134], ["S", "4a", 0.2284, 0.6295, 0.9161], ["S", "4a", 0.2491, 0.379, 0.7054]], "relaxed_in": "r²SCAN", "before_relaxation": {"source": "a calculated one from the Open Quantum Materials Database", "space_group": "P2_12_12_1", "cell": {"a": 5.015, "b": 7.65, "c": 12.715}, "sites": [["Cu", "4a", 0.0234, 0.1143, 0.4381], ["Pd", "4a", 0.0079, 0.6353, 0.7496], ["Sb", "4a", 0.0541, 0.1211, 0.1297], ["S", "4a", 0.2279, 0.1333, 0.9143], ["S", "4a", 0.2352, 0.633, 0.9145], ["S", "4a", 0.2475, 0.3829, 0.7054]]}}, "notes_on_the_results": {"notes": ["With a gap as narrow as this crystal's, r²SCAN can put the wrong valley lowest, as it does in Ge.", "Through its 4 S, Cu shares corners with 2 Cu (Cu–S–Cu 104°), 5 Pd and 5 Sb. Through its 4 S, Pd shares edges with 2 Sb, and corners with 5 Cu, 2 Pd (Pd–S–Pd 108°) and 1 Sb. Through its 4 S, Sb shares edges with 2 Pd, and corners with 5 Cu, 1 Pd and 2 Sb (Sb–S–Sb 114°).", "The formation energy is relative to fcc Cu, fcc Pd (ferromagnetic in r²SCAN, unlike the real metal; the moments lower that metal by about 10 meV per Pd atom), rhombohedral Sb and orthorhombic S₈.", "The relaxed crystal is itself among the listed phases, one from OQMD.", "No moments survive from a start with parallel spins.", "The band gap is direct, at a point near k = (0.33, 0, 0). Here k is in the reciprocal axes of the conventional cell."]}, "run_times": {"relaxation_and_ground_state": ["The learned potential PET-MAD, first guess at the structure, which DFT may not use (24 atoms): 18 s on 4 vCPUs (Intel Xeon).", "r²SCAN single point, 2 runs (24 atoms): 28 s (30 k-points) and 58 s (24 k-points, spin-polarised) on 4 vCPUs (AMD EPYC).", "r²SCAN single point, 2 runs (24 atoms, 96 k-points): 19 to 20 s each on 16 vCPUs (AMD EPYC).", "r²SCAN relaxation (24 atoms, 40 k-points, 6 steps): 24 s on 16 vCPUs (AMD EPYC).", "r²SCAN single point with band energies, 3 runs (24 atoms, 48 k-points): from 15 s (bands at 17 k-points) to 37 s (bands at 85 k-points) on 16 vCPUs (AMD EPYC), summing to 68 s.", "r²SCAN+SOC single point with band energies (24 atoms, 30 k-points, bands at 14 k-points): 47 s on 16 vCPUs (AMD EPYC).", "Together these used 54 vCPU-minutes."]}}